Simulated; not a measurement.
{"formula": "CdGeN2", "space_group": "I-42d", "property": "point defect", "of": {"defect": "N on Ge's site"}, "method": {"name": "HSE06 supercell at one k-point, with the atoms held where r²SCAN left them after a search in PBEsol, and corrected for its size", "program": "VASP 6.6.1, with our DFT code for the band gap and the permittivities, and pydefect 0.10.1 for the correction"}, "notes": ["Charges from +1 to −1 were calculated, in a supercell of 64 atoms whose images lie 9.8 Å apart. There, at one mean-value k-point, away from Γ, VASP relaxed eleven defect structures with PBEsol, and then, with r²SCAN, the best at each charge that the defect held. A relaxation stops, often at its first step in the second functional, once it is predicted to gain under 4 meV more in the first or 8 meV in the second, and that gain is counted. One that runs out of steps may have up to 50 meV left. The size correction (after Kumagai and Oba) uses a static permittivity of 11.3 to 12.5 by axis.", "Only the nearest neighbours are listed, so longer bonds may be left out.", "The remaining notes are on the crystal's structure and ground state.", "The gap in r²SCAN is typically 20 to 30% too narrow, by our tests."], "caution": "Some of these results are doubtful; see the notes after them.", "structure": {"cell": {"a": 4.92, "c": 8.624}, "sites": [["Cd", "4a", 0, 0, 0], ["Ge", "4b", 0, 0, 0.5], ["N", "8d", 0.3186, 0.25, 0.125]], "relaxed_in": "r²SCAN", "starting_structure": "a calculated one from the Materials Project"}, "values": {"host_band_gap_eV": 2.02, "stable_charges": null, "transition_levels": [{"charges": "+1/0", "above_valence_band_eV": 1.84, "below_conduction_band_eV": 0.18}]}, "ground_state": {"method": "r²SCAN", "program": "our DFT code", "energy_above_hull_meV_per_atom": 10, "magnetic_order": "none"}, "notes_on_the_results": {"notes": ["VASP then ran HSE06 on two of the defect's structures and on the perfect cell, with the atoms held. Those are the states that were stable in r²SCAN or might become so, and the hybrid hasn't tested any other charge. The valence-band top is the perfect cell's highest level, moved by r²SCAN's step from its k-point to the true top, and the gap of 2.0 eV is HSE06's by our DFT code.", "The study in r²SCAN has these doubts. A separate search, for the crystal's doping limits, found this defect lower, with a formation energy at the valence-band top of 3.81 eV at a charge of +2. So which charges are stable isn't settled, nor is any level or energy that this undercuts. The hybrid ran only on its structures, so a level beside a charge of +2 isn't settled here either.", "As the Fermi level rises through the gap, the defect's charge seems to go from +1 to 0. (+1/0) lies 1.84 eV above the valence-band top and 0.18 eV below the conduction-band bottom. No negative state was found to be stable in the gap.", "Counting from the valence-band top, the study from r²SCAN's energies, in the same gap, has (+1/0) at 1.73 eV.", "At a charge of +1, it has 4 N at 1.51 to 1.54 Å, where Ge had 4 N at 1.86 Å. At a charge of 0, with one unpaired electron and 52% of the atoms' spin on one N, it has 3 N at 1.43 Å, where Ge had 4 N at 1.86 Å (of which 1 N is now 2.42 Å away), and lies 0.4 Å off the site.", "The remaining notes are on the crystal's structure and ground state.", "The crystal lies 10 meV per atom above another structure of this formula, one from the Materials Project in space group Pna2_1."], "on_the_method": {"known_error": "This sort of defect wasn't checked systematically, but donors' levels deeper than 0.1 eV were 0.3 eV from measured ones on average, and anion vacancies' 0.5 eV."}}, "run_times": {"this_property": ["Our DFT code, r²SCAN single point (8 atoms, 5×5×5 k-mesh): 8 s on 4 vCPUs (AMD EPYC).", "Our DFT code, HSE06 single point with band energies (8 atoms, 128 k-points, bands at 1 k-point): 18 s on 16 vCPUs (AMD EPYC).", "Our DFT code, r²SCAN single point with band energies (8 atoms, 6×6×6 k-mesh, bands at 4 k-points): 10 s on 4 vCPUs (AMD EPYC).", "Our DFT code, r²SCAN DFPT Γ-point phonons, permittivity and Born charges with their ground state (8 atoms, 200 k-points, 600-point k-mesh for the density and further k-points of its own for the field's response): 42 s on 16 vCPUs (AMD EPYC).", "pydefect, finite-size charge corrections, 11 runs: 2 to 3 s each on 4 vCPUs, summing to 24 s.", "Its runs, timed or not, include those on the perfect crystal, and the semilocal search for the defect's structures."]}}